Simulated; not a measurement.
{"formula": "TiV2C2", "space_group": "Immm", "property": "surface energy and work function", "of": {"face": "(0 0 1)", "termination": "half a plane of Ti, with C at 1.52 Å beneath it as cut"}, "method": {"name": "r²SCAN on a slab", "program": "dft", "known_error": "In our r²SCAN tests, work functions were 0.2 eV too low on average and up to 0.7 (37 faces of 16 crystals), and five elements' mean surface energies within 21% of measurement; compounds' are untested."}, "notes": ["The surface stress is rough: in our test on one face of a metal, it went from 0.8 to 1.9 N/m with the mesh and the thickness.", "The cut leaves half of one plane on each side, and a face that ends in a whole plane can have very different values.", "The cut breaks 41.6 Ti–V (2.86 to 3.05 Å), 16.7 Ti–C (2.13 Å) and 8.3 Ti–Ti (3.00 Å) bonds per nm², for the two new faces together.", "The slab is bare and stoichiometric. A learned potential (PET-OMat) chose its cut and starting positions, from which r²SCAN relaxed it. A reconstruction may have been missed, and no other thickness was tried."], "values": {"surface_energy_J_per_m2": 3.04, "work_function_eV": 2.64, "tensile_surface_stress_averaged_over_directions_N_per_m": 0.8, "outer_atoms_move_out_from_slab_middle_A": {"Ti": -0.17}}, "structure": {"cell": {"a": 2.996, "b": 4.008, "c": 9.201}, "sites": [["Ti", "2a", 0, 0, 0], ["V", "4i", 0, 0, 0.3107], ["C", "4j", 0.5, 0, 0.1653]], "relaxed_in": "r²SCAN", "starting_structure": "a calculated one from the Alexandria database", "slab": {"atoms": 30, "thickness_A": 13.8, "surface_cell": {"a": 4.01, "b": 5.99, "gamma": 90.0}}}, "ground_state": {"method": "r²SCAN", "program": "dft", "energy_above_hull_meV_per_atom": 13, "magnetic_order": "none"}, "notes_on_the_results": {"notes": ["Another cut of this face gives 3.09 J/m², as the mean of its two sides."]}, "run_times": {"this_property": ["The learned potential PET-OMat, first guess at the structure, which DFT may not use (5 atoms): 10 s on 4 vCPUs (AMD EPYC).", "The learned potential PET-OMat, screening and relaxations of candidate slabs, 3 runs (at most 112 atoms): from 40 s (1 face) to 2.7 min (14 faces) on 16 vCPUs (AMD EPYC), summing to 4.0 min.", "r²SCAN relaxation in a fixed cell, 4 runs (cell with vacuum): from 19 s (15 atoms, 117 k-points, 5 steps) to 37 s (30 atoms, 63 k-points, 5 steps) on 16 vCPUs (AMD EPYC), summing to 1.9 min.", "r²SCAN single point, 3 runs (cell with vacuum): from 17 s (15 atoms, 266 k-points) to 69 s (30 atoms, 196 k-points) on 16 vCPUs, summing to 1.9 min.", "r²SCAN single point, 4 runs: from 53 s (5 atoms, 3,990 k-points) to 3.1 min (20 atoms, 209 k-points, cell with vacuum) on 4 vCPUs, summing to 6.0 min.", "r²SCAN single point (10 atoms, 2,100 k-points): 4 s on one H100 GPU.", "Together these used 2.5 vCPU-hours and 4 s of an H100.", "These runs were for 4 cuts of its faces together."]}}